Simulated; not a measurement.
{"formula": "BaSiO3", "space_group": "P2_12_12_1", "property": "pair of antisites", "of": {"defect": "Ba and Si on each other's sites", "charge": 0}, "method": {"name": "r²SCAN supercell, relaxed in a fixed cell", "program": "dft", "known_error": "It wasn't checked against measurement; in seven tests a larger cell changed it by up to 0.34 eV, and may change it by more where the two atoms aren't neighbours or leave their sites."}, "notes": ["Only the neutral defect was calculated, though in a crystal with a gap a charged one may cost less.", "The remaining notes are on the crystal's structure and ground state.", "A real form can lie above another if it is made at high pressure or temperature. DFT can also misrank two forms, as r²SCAN puts rutile above anatase, and hcp Co above bcc.", "The gap in r²SCAN is typically 20 to 30% too narrow, by our tests."], "caution": "Some of these results are doubtful; see the notes after them.", "values": {"energy_to_exchange_two_nearby_atoms_eV": null}, "structure": {"cell": {"a": 4.589, "b": 5.618, "c": 12.475}, "sites": [["Ba", "4a", 0.229, 0.1867, 0.1426], ["Si", "4a", 0.1759, 0.8004, 0.9266], ["O", "4a", 0.1771, 0.2794, 0.5434], ["O", "4a", 0.2408, 0.0762, 0.904], ["O", "4a", 0.2436, 0.6141, 0.8329]], "relaxed_in": "r²SCAN", "starting_structure": "a calculated one from the Materials Project"}, "ground_state": {"method": "r²SCAN", "program": "dft", "energy_above_hull_meV_per_atom": 15, "magnetic_order": "none"}, "notes_on_the_results": {"notes": ["Its energy isn't settled. Of the 34 atoms over 5.0 Å away, it moves 1 by more than the 0.5 Å that is allowed. The largest such move is O's 0.70 Å, so the supercell may be too small for it, or the crystal unstable. In a supercell of 80 atoms that repeats every 10.8 Å, the calculation gave 4.99 eV for the exchange of Ba–Si (3.94 Å). A lone swap's energy in this crystal may be very different, so nothing here counts as a value. A learned potential (PET-OMat) gave DFT its first guess.", "The remaining notes are on the crystal's structure and ground state.", "The crystal lies 15 meV per atom above another structure of this formula, one from the Materials Project in space group C2/c."]}, "run_times": {"this_property": ["The learned potential PET-OMat, relaxations of a supercell with an antisite pair (80 atoms, 6 defect positions): 4.2 min on 16 vCPUs (AMD EPYC).", "r²SCAN relaxation in a fixed cell, 5 runs (80 atoms, 6 k-points): from 42 s (9 steps) to 69 s (15 steps) on 16 vCPUs (AMD EPYC), summing to 4.3 min.", "r²SCAN single point, 9 runs (80 atoms): from 27 s to 39 s (both of those: 6 k-points, spin-polarised) on 16 vCPUs (AMD EPYC), summing to 4.8 min.", "r²SCAN single point, 2 runs (20 atoms): 21 s (24 k-points) and 40 s (64 k-points) on 4 vCPUs (Intel Xeon).", "Together these used 3.6 vCPU-hours.", "Its runs, timed or not, include those on the perfect crystal."]}}